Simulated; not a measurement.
{"formula": "YRhIn", "space_group": "Pnma", "property": "relaxed structure and formation energy", "method": {"name": "r²SCAN", "program": "dft", "known_error": "On alloys and other crystals with few anions or none in our tests, it missed measured formation enthalpies by 0.05 eV per atom and volumes by 1.5% on average. Its competing phases and elements may have used any of our builds. Put on one zero, their energies agreed within 0.13 meV per atom in nine of ten, but about one magnetic run in fifty ended in another state."}, "notes": ["The hull is built from a list of measured and predicted phases of these elements, in the same method. Most of those were relaxed by a learned potential and then loosely by DFT, which in a few left the potential's cell as it was.", "In our tests the cohesive energies of 22 transition metals missed by 0.4 eV per atom on average, and a compound carries its elements' errors in proportion.", "The states at the Fermi level are averaged over about 0.1 eV.", "The formation energy is relative to hcp Y (ferromagnetic in r²SCAN, unlike the real metal; the moments lower that metal by about 40 meV per Y atom), fcc Rh and tetragonal In."], "values": {"formation_energy_eV_per_atom": -0.839, "energy_above_hull_meV_per_atom": 0, "cohesive_energy_eV_per_atom": 4.83, "band_gap_eV": 0.0, "states_at_fermi_level_per_eV_per_atom": 0.51, "unenhanced_sommerfeld_coefficient_mJ_per_K2_per_mol_of_atoms": 1.19, "density_g_per_cm3": 8.03, "volume_Å3_per_atom": 21.12, "magnetic_order": "none", "dimensions_of_bonding": 3, "is_polar": false, "nearest_neighbours_Å": {"Rh–In": 2.73, "Y–Rh": 2.96}, "neighbours": {"Y": "5 Rh (2 at 2.96, 1 at 2.97 and 2 at 3.08 Å) and 6 In (2 at 3.25, 3 at 3.32 and 1 at 3.43 Å)", "Rh": "4 In (1 at 2.73, 2 at 2.77 and 1 at 2.82 Å) and 5 Y (2 at 2.96, 1 at 2.97 and 2 at 3.08 Å)", "In": "4 Rh (1 at 2.73, 2 at 2.77 and 1 at 2.82 Å), 2 In at 3.10 Å and 6 Y (2 at 3.25, 3 at 3.32 and 1 at 3.43 Å) [distorted cuboctahedron]"}, "shortest_distances_of_other_pairs_Å": {"Y–Y": 3.71}, "lowest_mixture_of_other_formulas": [{"formula": "Y3Rh2In4", "space_group": "P-6", "share_of_atoms": 0.5, "formation_energy_eV_per_atom": -0.789, "structure_is_by_analogy": true}, {"formula": "Y2Rh2In", "space_group": "Immm", "share_of_atoms": 0.278, "formation_energy_eV_per_atom": -0.844, "structure_is_from": "Alexandria"}, {"formula": "YRh2In", "space_group": "Fm-3m", "share_of_atoms": 0.222, "formation_energy_eV_per_atom": -0.81, "structure_is_from": "the Materials Project"}], "energy_above_that_mixture_meV_per_atom": -30}, "structure": {"cell": {"a": 7.028, "b": 4.27, "c": 8.446}, "sites": [["Y", "4c", 0.0378, 0.25, 0.1771], ["Rh", "4c", 0.2488, 0.25, 0.8719], ["In", "4c", 0.1419, 0.25, 0.5608]], "relaxed_in": "r²SCAN", "before_relaxation": {"source": "a calculated one from the Alexandria database", "space_group": "Pnma", "cell": {"a": 7.015, "b": 4.392, "c": 8.383}, "sites": [["Y", "4c", 0.0352, 0.25, 0.1779], ["Rh", "4c", 0.2486, 0.25, 0.8785], ["In", "4c", 0.1452, 0.25, 0.563]]}}, "notes_on_the_results": {"notes": ["DFT reaches this structure both by itself and after a learned potential has taken the relaxation's first steps. No distortion of lower symmetry was looked for, except any that an order of spins or orbitals brings, so the crystal may be unstable against one.", "Another structure of this formula, one from the Materials Project in space group P-62m, lies 6 meV per atom above the crystal.", "The relaxed crystal is itself among the listed phases, one built by analogy with a form of LuRhIn.", "No lower state came from starting with parallel or opposed spins."]}, "run_times": {"relaxation_and_ground_state": ["The learned potential PET-MAD, first guess at the structure, which DFT may not use (12 atoms): 9 s on 4 vCPUs (AMD EPYC).", "r²SCAN single point, 9 runs (12 atoms): from 14 s (144 k-points, light settings) to 47 s (144 k-points, spin-polarised, light settings) on 4 vCPUs (Intel Xeon), summing to 4.0 min.", "r²SCAN single point, 3 runs (spin-polarised, light settings): from 17 s (12 atoms, 144 k-points) to 23 s (24 atoms, 72 k-points) on 16 vCPUs (Intel Xeon), summing to 61 s.", "r²SCAN relaxation (12 atoms, 168 k-points, 7 steps): 19 s on 16 vCPUs (Intel Xeon).", "r²SCAN relaxation (12 atoms, 60 k-points, 4 steps): 25 s on 4 vCPUs (Intel Xeon).", "r²SCAN single point with band energies (12 atoms, 200 k-points, bands at 186 k-points): 11 s on 16 vCPUs (Intel Xeon).", "Together these used 43 vCPU-minutes."]}}